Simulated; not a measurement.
{"formula": "CuIn5S8", "space_group": "F-43m", "property": "piezoelectric response", "method": {"name": "r²SCAN, from the Berry phases and stresses of strained cells, the Born charges and the vibrations at Γ, at 0 K", "program": "dft", "known_error": "In our tests of r²SCAN on three crystals like wurtzite, d₃₃ was 2 to 20% from the measured one, and a soft crystal's coefficients, or those whose electrons' and atoms' parts largely cancel, can be much further off."}, "notes": ["The coefficients are the independent ones of one domain, in Voigt's notation, with x along a and y in the plane of a and b. e is for a held strain, and d for a free crystal. Both change sign in the inverted crystal.", "The remaining notes are on the crystal's structure and ground state.", "r²SCAN puts Cu's and Ag's filled d levels too high, so such a compound's gap is typically 0.6 to 1.1 eV too narrow, and can close."], "caution": "Some of these results are doubtful; see the notes after them.", "values": {"largest_longitudinal_e_C_per_m2": 0.04, "largest_longitudinal_d_pC_per_N": 0.5, "largest_shear_d_pC_per_N": 0.9, "size_of_hydrostatic_d_pC_per_N": 0.0, "largest_longitudinal_g_mV_m_per_N": 4.4, "largest_thickness_coupling_k2_percent": 0.0, "largest_shear_thickness_coupling_k2_percent": 0.0, "largest_clamped_film_e31f_C_per_m2": 0.04, "largest_harvesting_figure_GPa": 0.01, "e_C_per_m2": {"e14": 0.04}, "d_pC_per_N": {"d14": 0.9}, "elastic_constants_GPa": {"C11": 98.0, "C12": 66.1, "C44": 42.6}}, "structure": {"cell": {"a": 10.729}, "sites": [["Cu", "4a", 0, 0, 0], ["In", "4c", 0.25, 0.25, 0.25], ["In", "16e", 0.6313, 0.6313, 0.6313], ["S", "16e", 0.3839, 0.3839, 0.3839], ["S", "16e", 0.8732, 0.8732, 0.8732]], "relaxed_in": "r²SCAN", "starting_structure": "a calculated one from the Materials Project"}, "ground_state": {"method": "r²SCAN", "program": "dft", "energy_above_hull_meV_per_atom": 0, "magnetic_order": "none"}, "notes_on_the_results": {"notes": ["The longitudinal e is largest in size along [111], at +0.04 C/m². Of that, −0.08 comes from the electrons with the atoms held, and +0.12 from the atoms' shifts, to which the vibration at 302 cm⁻¹ (93% S, by kinetic energy) gives +0.09.", "A plate's most nearly longitudinal thickness vibration has a coupling k² of under 0.1%, however the plate is cut. A shear thickness vibration's k² is under 0.1% in any cut.", "In a film that its substrate holds in the plane, the transverse coefficient e₃₁,f, which is the charge on its faces for a stretch in the plane, is up to 0.04 C/m² in size, with the film's normal along [001]. The harvesting figure e₃₁,f²/ε is under 0.1 GPa.", "In size, the largest longitudinal d is 0.5 pC/N, along [111]. The largest voltage coefficient g of a plate with electrodes on its faces, which is d over the free crystal's permittivity, both along its normal, is 4.4 mV m/N, along [111]. The largest shear coefficient of any cut is 0.9 pC/N in size, with the field along [001], and the shear in the plane normal to the field. The crystal isn't polar, so an equal pressure on all sides gives no polarisation.", "No total e here reaches 0.1 C/m², and two programs' values can differ by 0.02 C/m², so e and the figures that follow from it are rough.", "The remaining notes are on the crystal's structure and ground state.", "Learned potentials relaxed some other structures of this formula and put them higher, and DFT didn't calculate them, so one may still be lower."]}, "run_times": {"this_property": ["r²SCAN DFPT Γ-point phonons, permittivity and Born charges with their ground state (14 atoms, 5×5×5 k-mesh, further k-points of its own for the field's response): 69 s on 16 vCPUs (AMD EPYC).", "r²SCAN single point with Berry-phase polarisation, 3 runs (14 atoms, 6×6×6 k-mesh): 19 to 39 s each on 4 vCPUs (AMD EPYC), summing to 94 s.", "Together these used 25 vCPU-minutes."]}}